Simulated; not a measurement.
{"formula": "Tb4ZrAl15", "space_group": "R-3m", "property": "orbital make-up of the electronic states", "method": {"name": "r²SCAN, with Löwdin's projections of the states", "program": "our DFT code", "known_error": "In our tests on 61 crystals, our DFT code and VASP agreed within 0.05 eV on a centre and 1 point on a share nine times in ten, but another choice of orbitals often changes a share by 10 to 60% of itself, and typically moves a centre by 0.1 eV, or by 0.3 for an early metal's d and 0.7 for a metal's p."}, "notes": ["Our DFT code projects the states on free atoms' orbitals, made orthogonal by Löwdin's method, and our own script averages over energy, so counts and shares are approximate.", "A shell's centre is the mean energy of the middle 80% of its filled states, over all its element's atoms, and its marks are the means around their 10% and 90% points. Its count includes its share of the bonds, so a formally empty shell has one too.", "Energies are from the Fermi level, and states are counted down to −17 eV. A shell may have gaps between its marks, so its centre is a mean and needn't be a level. Weight in a distant band can pull a mark far out, and the centre too.", "Densities of states are of both spins, and are converged to about 5%, except beside narrow peaks and in dips. Those at the Fermi level are averaged over about 0.1 eV, so beside a steep edge they take in its tail.", "The rest of the states lies in shells that aren't named, such as most elements' outer s, or in no orbital, as between the atoms. Most metals' empty p shells aren't projected on, so their neighbours' counts and shares take in part of that weight.", "The d shell of Tb is wide enough to take in part of the neighbours' states, so its weight in the filled states and at the Fermi level can be too high.", "The remaining notes are on the crystal's structure and ground state.", "Tb is calculated as trivalent, with its 4f electrons held in the core, so their moment and levels are left out. Its PAW file is pslibrary's, regenerated with an added f projector that was set by agreement with VASP."], "values": {"filled_shells": {"Tb 5d": {"electrons_per_atom": 2.8, "centre_eV": -2.59, "lower_mark_eV": -5.8, "upper_mark_eV": -0.7}, "Zr 4d": {"electrons_per_atom": 3.4, "centre_eV": -2.41, "lower_mark_eV": -5.2, "upper_mark_eV": -0.6}, "Al 3p": {"electrons_per_atom": 2.0, "centre_eV": -3.43, "lower_mark_eV": -7.4, "upper_mark_eV": -1.0}}, "states_at_the_fermi_level_per_eV_per_atom": 0.26, "mean_states_per_eV_per_atom_in_ranges_from_the_fermi_level": {"−1.5 to 0 eV": 0.32, "−0.3 to 0 eV": 0.23, "0 to 0.3 eV": 0.3, "0 to 1.5 eV": 0.44}, "shares_at_the_fermi_level_percent": {"Al 3p": 45, "Tb 5d": 26, "Zr 4d": 9, "the rest": 19}, "states_at_the_fermi_level_per_eV_per_atom_of_its_element": {"Tb 5d": 0.34, "Zr 4d": 0.48, "Al 3p": 0.15}}, "structure": {"cell": {"a": 6.018, "c": 35.831}, "sites": [["Tb", "6c", 0, 0, 0.131], ["Tb", "6c", 0, 0, 0.3997], ["Zr", "3a", 0, 0, 0], ["Al", "9e", 0.5, 0, 0], ["Al", "18h", 0.1517, 0.8483, 0.7313], ["Al", "18h", 0.1645, 0.8355, 0.1999]], "relaxed_in": "r²SCAN", "starting_structure": "a calculated one from the Materials Project"}, "ground_state": {"method": "r²SCAN", "program": "our DFT code", "energy_above_hull_meV_per_atom": 33, "magnetic_order_without_4f_moments": "none"}, "notes_on_the_results": {"notes": ["Within 1.5 eV of the Fermi level the density of states, per eV and atom and averaged over about 0.1 eV, is highest (0.65) at +1.25 eV. Within 1.5 eV of the Fermi level it is lowest (0.23) at −0.15 eV."]}, "run_times": {"this_property": ["Our DFT code, r²SCAN single point with density of states (20 atoms, 7×7×7 k-mesh, 13×13×13 k-mesh for the density of states): 46 s on 16 vCPUs (AMD EPYC)."]}}